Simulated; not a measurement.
{"formula": "YZrCu", "space_group": "C2/m", "property": "electric field gradients and quadrupole couplings", "method": {"name": "r²SCAN", "program": "dft", "known_error": "In our tests on 74 crystals, 83 quadrupole couplings of various elements lay typically 10% from the measured ones, and within 25% four times in five, though small ones can be far off."}, "notes": ["The gradients are for atoms at rest. Vzz is the tensor's principal value of largest size. A coupling is the size of eQVzz/h, for the isotope's tabulated quadrupole moment Q (Stone, IAEA, INDC(NDS)-0833, 2021)."], "caution": "Some of these results are doubtful; see the notes after them.", "structure": {"cell": {"a": 10.654, "b": 3.437, "c": 8.427, "beta": 121.57}, "sites": [["Y", "4i", 0.071, 0, 0.3391], ["Zr", "4i", 0.3414, 0, 0.9443], ["Cu", "4i", 0.357, 0, 0.3362]], "relaxed_in": "r²SCAN", "starting_structure": "a calculated one from the Alexandria database"}, "values": {"sites": {"Y": {"Vzz_1e21_V_per_m2": 3.7, "asymmetry": 0.84}, "Zr": {"Vzz_1e21_V_per_m2": 6.53, "asymmetry": 0.09, "isotope": "91Zr", "quadrupole_coupling_size_MHz": 27.8, "highest_NQR_line_MHz": 8.33}, "Cu": {"Vzz_1e21_V_per_m2": -5.01, "asymmetry": 0.64, "Vzz_axis": "at 39° to its shortest bond (to Zr)", "isotope": "63Cu", "quadrupole_coupling_size_MHz": 26.7, "highest_NQR_line_MHz": 14.2}}}, "ground_state": {"method": "r²SCAN", "program": "dft", "energy_above_hull_meV_per_atom": 72, "magnetic_order": "none"}, "notes_on_the_results": {"notes": ["By Löwdin's projections, Cu's d orbitals hold 9.67 electrons, and dxy + dx²−y² − (dxz + dyz)/2 − dz² is +0.02, with z along the axis of Vzz. These counts move charge from anions to cations, so they compare only between sites with like neighbours, and to about 0.03 electron. A positive imbalance makes Vzz more positive, but uneven p orbitals, which aren't counted, often outweigh it.", "At Y and Zr, a coarser mesh of k-points may change the gradient by up to a quarter, or by 0.04 × 10²¹ V/m² where it is small.", "Where the asymmetry is near 1, Vzz's sign and axis say little."]}, "run_times": {"this_property": ["r²SCAN single point with electric field gradients, 2 runs (6 atoms): 9 s (1,470 k-points) and 15 s (3,267 k-points) on 16 vCPUs (AMD EPYC).", "r²SCAN single point (6 atoms, 756 k-points): 58 s on 4 vCPUs (Intel Xeon).", "Together these used 10 vCPU-minutes."]}}